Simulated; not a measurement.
{"step": "SiH4* → SiH3* + H*", "covered_by": "(Cp)*, 6 in the cell, or 3.6 a nm²", "abbreviations": {"Cp": "cyclopentadienyl, C5H5"}, "face": "tetragonal MoSi₂(112)", "about": "Part of a network of reactions for the thermal atomic layer deposition of MoSi2 on itself. The slab was cut from the crystal at rev-vdW-DF2's lattice (a = 3.215, c = 7.867 Å), and is 8.3 Å thick, with its lowest 57% of atoms held and Si outermost. In rev-vdW-DF2 it had the lowest surface energy of 19 endings of 9 low-index faces that aren't polar, each in its smallest cell, at chemical potentials midway between those of the film's equilibria with its two neighbouring solids. In rev-vdW-DF2's tests of this slab with Cl, CO and an adatom, a finer k-mesh than the energies' moved an energy of adsorption by up to 0.02 eV (1.8%), a wider cell (where the site was the same) by 0.03 eV (2.3%), and more held layers by 0.09 eV (7.4%), where the percentages are of those energies' mean size. Its outer atoms shift off their symmetric places, in patterns that lie within 0.02 eV a cell of one another. The film is taken to be this form of the crystal, though it may grow in another, or be amorphous.", "method": "Plane-wave PAW DFT in our DFT code. rev-vdW-DF2 made the structures and vibrations, from starts that learned potentials proposed, and r²SCAN+rVV10, optB88-vdW and RPBE are single points on those structures. optB88-vdW is close kin to rev-vdW-DF2, so their agreement shows little. RPBE has no dispersion, so it binds large fragments too weakly, to the slab and to each other. A star marks what is adsorbed. Energies are electronic, with no zero-point energy unless they say so. PET-MAD ran with D3 dispersion. The slab is Mo32Si80, with its lowest 64 atoms held, in a cell of 1.65 nm² by 27.5 Å, with a dipole correction. Its k-mesh is 2×2 shifted for structures and 2×2 shifted for energies, which are extrapolated from a Gaussian smearing of 0.2 eV. Each energy had a search for lower electronic states. rev-vdW-DF2's also tested for a magnet, and the other methods have spin only where it found one. In a bond or a structure the slab's atoms are marked (s) and the layer's (l), and z is from the slab's highest atom under the layer alone. Atoms count as bonded within 1.22 times the sum of their covalent radii plus 0.1 Å, and hollows of different stacking aren't told apart. Wavenumbers are with the slab held still, so by the reduced mass the stretch of a bond to one of its atoms is too low, by up to about half where that atom is much the lighter. The layer is held still too, so the stretch of a heavy atom's bond to one of its light atoms can be several times too low. The layer's copies are spectators, and whatever the equation names is added to them. Every structure has that same count, which stay whole on the slab but are arranged anew, and its energy is taken against the layer alone, as its own search arranged it, which needn't be the lowest way. What is added can squeeze the spectators into the rest of a small cell, which can cost more than on a wide face at this coverage. Only a metal atom that is added, bare or in a complex, may bond to spectators, and not if one of its ligands is their like. Any other bond to one counts as another species, and so as another step. Whether such a layer would form, or last at a process's temperature, isn't tested here. Each reactant and product is at its lowest found, in a cell of its own with the whole layer. But SiH4* was sought by landing the free molecule, so a lower form may lie behind a barrier. A path may pass through such a form, and the values still count from the given one.", "the_layer_alone_in_rev-vdW-DF2": {"copies_by_their_bonds": {"C to 1 Si": 6}}, "search": "The learned potential PET-MAD began 18 scans and 40 guesses with the bonds half made, tried tops in 64 further arrangements of the spectators, and refined the lowest. DFT tried 3 of its lowest paths, and a lower one may exist. Moves between sites, of the spectators too, are taken to be faster than the step.", "known_errors": ["Against 15 barriers of small molecules on Ru, Rh, Ir and NiAl, derived from measurements (three are those of functionals that match molecular beams, one of them RPBE), the mean absolute error was 0.41 eV (46% of the mean size) in rev-vdW-DF2, 0.50 (55%) in r²SCAN+rVV10, 0.35 (39%) in optB88-vdW and 0.16 (18%) in RPBE. On average rev-vdW-DF2 put the 7 from the gas 0.56 eV (77%) too low, the 5 splittings on the surface 0.29 eV (31%) too low and the 3 recombinations 0.28 eV (22%) too high. In rev-vdW-DF2, 29 differences between them of over 0.2 eV (0.87 on average) were 58% off, and 86% had the right sign. So rev-vdW-DF2 missed our pass mark (0.2 eV and 25%, with differences under 50% off and 85% right in sign). RPBE met it. Trends between faces are barely tested. No measured case had a halogen, a precursor or a large ligand, or was on Mo or a silicide.", "That check is of clean faces. Among spectators only two values were checked, water's binding among O on Ru and CO's barrier to burning among O on Rh (with 0.44 of a layer, against the measured 0.5), and the mean absolute error was 0.18 eV (20% of the mean size) in rev-vdW-DF2, 0.33 (37%) in r²SCAN+rVV10, 0.18 (21%) in optB88-vdW and 0.27 (30%) in RPBE. These are too few for a pass.", "A lower arrangement may exist. A fragment that is no step's reactant has seldom had such a start.", "Of 161 random states and tops on covered faces, a search twice as long from another seed found one lower by over 0.1 eV for 29 (18%), by 1.12 eV at most, and only a higher one for 25. It found one for 1 of the 2 that had none.", "In 14 random cases with no spin in the narrower cells, VASP's r²SCAN+rVV10 gave the saddles' heights over their two ends within 0.008 eV of this program's on average (1.0% of their mean size), and 0.04 eV at worst."], "outcome": "The top is a saddle that was converged on DFT's forces, with a negative curvature along its mode. DFT relaxations from its two sides gave the structures before and after it. Those could stop at 0.05 eV/Å, so either may be a shelf and no true minimum.", "top_above_the_reactants_eV": {"covered": {"rev-vdW-DF2": 1.06, "r²SCAN+rVV10": 1.06, "optB88-vdW": 1.12, "RPBE": 1.43, "range": "0.37 eV, 32% of their mean size (0.06 eV without RPBE)"}, "clean": {"rev-vdW-DF2": 0.46, "r²SCAN+rVV10": 0.39, "optB88-vdW": 0.55, "RPBE": 0.6}}, "top_above_the_free_molecule_eV": {"covered": {"rev-vdW-DF2": 0.85, "r²SCAN+rVV10": 0.83, "optB88-vdW": 0.82, "RPBE": 1.61, "range": "0.79 eV, 77% of their mean size (0.03 eV without RPBE)", "signs": "agree"}, "clean": {"rev-vdW-DF2": 0.23, "r²SCAN+rVV10": 0.16, "optB88-vdW": 0.28, "RPBE": 0.7}}, "top_above_the_products_eV": {"covered": {"rev-vdW-DF2": 1.31, "r²SCAN+rVV10": 1.52, "optB88-vdW": 1.17, "RPBE": 1.21, "range": "0.35 eV, 27% of their mean size (0.35 eV without RPBE)"}, "clean": {"rev-vdW-DF2": 1.54, "r²SCAN+rVV10": 1.64, "optB88-vdW": 1.62, "RPBE": 1.69}}, "reaction_energy_eV": {"covered": {"rev-vdW-DF2": -0.24, "r²SCAN+rVV10": -0.47, "optB88-vdW": -0.05, "RPBE": 0.22, "range": "0.69 eV, 282% of their mean size (0.42 eV without RPBE)", "signs": "differ, but only by RPBE's"}, "clean": {"rev-vdW-DF2": -1.08, "r²SCAN+rVV10": -1.25, "optB88-vdW": -1.06, "RPBE": -1.09}}, "rise_of_the_top_from_the_clean_face_eV": {"rev-vdW-DF2": 0.62, "r²SCAN+rVV10": 0.67, "optB88-vdW": 0.55, "RPBE": 0.9, "range": "0.35 eV, 51% of their mean size (0.12 eV without RPBE)", "signs": "agree"}, "rates": {"about": "By transition-state theory, at kT/h over the highest in free energy of the top and the two sides, with no tunnelling, diffusion or count of equivalent paths. Where two fragments meet, a constant is per site, and is to be multiplied by both coverages. The adsorbate's atoms vibrate harmonically on a rigid slab, with imaginary modes and those under 50 cm⁻¹ raised to that, which understates the entropy of what is loosely bound. They leave out the layer's own vibrations and the entropy of its arrangements.", "°C": [200, 300, 400], "forward": {"rev-vdW-DF2_zero_point_change_to_the_top_eV": -0.05, "rev-vdW-DF2_prefactor_over_the_top_at_300_°C_per_s": "1.3e+11", "log10_rate_constant_per_s": {"rev-vdW-DF2": [0.3, 2.2, 3.5], "r²SCAN+rVV10": [0.4, 2.2, 3.5], "optB88-vdW": [-0.3, 1.7, 3.0], "RPBE": [-3.6, -1.0, 0.8], "range": [4.0, 3.2, 2.7], "range_without_RPBE": [0.7, 0.5, 0.5]}}, "backward": {"rev-vdW-DF2_zero_point_change_to_the_top_eV": -0.01, "rev-vdW-DF2_prefactor_over_the_top_at_300_°C_per_s": "1.9e+13", "log10_rate_constant_per_s": {"rev-vdW-DF2": [-0.6, 1.9, 3.6], "r²SCAN+rVV10": [-2.9, 0.0, 2.0], "optB88-vdW": [0.8, 3.0, 4.6], "RPBE": [0.4, 2.7, 4.3], "range": [3.7, 3.0, 2.6], "range_without_RPBE": [3.7, 3.0, 2.6]}}, "from_the_gas": {"about": "Of an ideal gas that is trapped at every collision, and then either leaves or takes this step, on 15 sites a nm². It assumes a free way to where the path begins, which may be a ready hole in the layer, so the real chance may be orders of magnitude lower.", "collisions_per_site_and_s_at_10_Pa": [14000.0, 13000.0, 12000.0], "log10_chance_per_collision_if_the_way_in_is_free": {"rev-vdW-DF2": [-11.9, -10.3, -9.1], "r²SCAN+rVV10": [-11.8, -10.1, -9.0], "optB88-vdW": [-11.7, -10.1, -8.9], "RPBE": [-20.0, -16.9, -14.7], "range": [8.3, 6.8, 5.8], "range_without_RPBE": [0.2, 0.2, 0.2]}}}, "in_rev-vdW-DF2": {"apart": {"SiH4*": "it lies clear of the slab", "H*": "H to 1 Mo", "SiH3*": "Si to 1 Mo and 1 Si; H to 1 Si"}, "along_the_path": {"before": {"eV_against_the_top_on_the_structures_mesh": -0.5, "parting_Si1–H5_Å": 1.49, "bonded": "it lies clear of the slab"}, "top": {"eV_against_the_top_on_the_structures_mesh": 0.0, "parting_Si1–H5_Å": 1.76, "bonded": "Si to 1 Si; H to 1 Si"}, "after": {"eV_against_the_top_on_the_structures_mesh": -0.49, "parting_Si1–H5_Å": 2.92, "bonded": "Si to 1 Si; H to 1 Si"}}, "at_the_top": {"bonds_to_the_slab_Å": {"Si1–Si(s)": [2.79], "H5–Si(s)": [1.63]}, "own_bonds_Å": {"Si1–H2": 1.51, "Si1–H3": 1.51, "Si1–H4": 1.48, "Si1–H5": 1.76}, "bader_charge_e": -0.35, "bader_charges_e": {"Si1": 2.21, "H2": -0.64, "H3": -0.64, "H4": -0.65, "H5": -0.64}, "work_function_eV": {"the_layer_alone": 4.54, "with_it": 4.57}, "wavenumbers_cm-1": "262i 84 142 219 357 462 587 783 840 888 943 1483 2039 2067 2225", "to_the_nearest_spectators_Å": ["H4–H(l) 1.88", "H2–H(l) 2.65", "H5–H(l) 2.67"], "structure_Å": "Si1 0.00 0.00 1.98; H2 1.46 -0.30 2.24; H3 -0.54 0.39 3.33; H4 -0.73 -1.21 1.54; H5 -1.14 1.21 1.43; Si(s) 0.97 0.60 -0.56; Si(s) -1.61 1.40 -0.12; H(l) -1.30 -2.84 2.28; H(l) 3.99 -1.05 2.07; H(l) -2.26 2.54 3.45"}}, "notes": ["Some of the clean face's values are from a cell of another width.", "The two faces' tops are bound in unlike ways, so their difference includes a change of path.", "In RPBE the reactant lies above the free molecule at this structure, so barriers and rates from that state mean little there."], "run_times": ["a search for a fragment's layers with the learned potential PET-MAD (212 atoms): 7,600 s on 16 vCPUs (AMD EPYC).", "anneals by molecular dynamics, and relaxations with a learned potential, and not DFT (172 atoms): 122 s on one shared H100.", "relaxations with a learned potential, and not DFT (172 atoms): 3 s on one shared H100.", "rev-vdW-DF2 relaxation of a slab in our DFT code, 5 runs (172 atoms): 415 to 1,325 s each on 16 vCPUs (AMD EPYC, Intel Xeon).", "rev-vdW-DF2 single point on a slab in our DFT code, with a search for lower electronic states, 3 runs (172 to 177 atoms): 104 to 389 s each on 16 vCPUs (AMD EPYC, Intel Xeon).", "a search for a fragment's poses with the learned potential PET-MAD (117 atoms): 406 s on 16 vCPUs (Intel Xeon).", "a search for a step's saddles with the learned potential PET-MAD, 2 runs (117 to 177 atoms): 2,883 to 2,993 s each on 16 vCPUs (AMD EPYC, Intel Xeon).", "a search for a fragment's poses among spectators with the learned potential PET-MAD (177 atoms): 975 s on 16 vCPUs (AMD EPYC).", "rev-vdW-DF2 search for a saddle and its ends in our DFT code, with the learned potential PET-MAD choosing the steps (177 atoms): 1,150 s on 16 vCPUs (AMD EPYC).", "r²SCAN+rVV10 single point on a slab in our DFT code, with a search for lower electronic states, 2 runs (172 to 177 atoms): 118 to 201 s each on 16 vCPUs (AMD EPYC).", "optB88-vdW single point on a slab in our DFT code, with a search for lower electronic states, 2 runs (172 to 177 atoms): 65 to 69 s each on 16 vCPUs (AMD EPYC, Intel Xeon).", "RPBE single point on a slab in our DFT code, with a search for lower electronic states, 2 runs (172 to 177 atoms): 59 to 65 s each on 16 vCPUs (AMD EPYC, Intel Xeon).", "rev-vdW-DF2 force constants of an adsorbate by finite differences in our DFT code (177 atoms): 661 s on 16 vCPUs (AMD EPYC)."]}